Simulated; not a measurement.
{"formula": "YMgInTe3", "space_group": "Cmcm", "property": "spin–orbit splittings at the band edges", "method": {"name": "r²SCAN with spin–orbit coupling", "program": "dft", "known_error": "In our tests on 11 semiconductors with no atom heavier than tellurium, r²SCAN's split-off energies were typically 5% under the measured ones (in Carrier and Wei, arXiv:cond-mat/0403409), while its gaps are usually too narrow, and its spin splittings have had only one test against measurement (Sakano et al., arXiv:1205.3005)."}, "notes": ["The bands, and so the gap, were made self-consistent with spin–orbit coupling, with no atom moved.", "The crystal has an inversion, which with time reversal keeps every level twofold, so no band's spins are split.", "Coordinates of k are in the reciprocal axes of the conventional cell.", "The remaining notes are on the crystal's structure and ground state.", "The gap in r²SCAN+rVV10 is typically 20 to 30% too narrow, by our tests."], "structure": {"cell": {"a": 4.444, "b": 14.933, "c": 11.675}, "sites": [["Y", "4a", 0, 0, 0], ["Mg", "4c", 0, 0.4628, 0.25], ["In", "4c", 0, 0.7542, 0.25], ["Te", "4c", 0, 0.0774, 0.25], ["Te", "8f", 0, 0.3616, 0.0539]], "relaxed_in": "r²SCAN+rVV10", "starting_structure": "a calculated one from the Open Quantum Materials Database"}, "values": {"r²SCAN_gap_without_the_coupling_eV": 1.36, "r²SCAN_gap_with_the_coupling_eV": 1.26, "valence_top_at": "near k = (0, 0.58, 0)", "conduction_bottom_at": "zone-boundary point k = (0.5, 0.5, 0)", "valence_spin_splitting_meV": 0, "valence_spin_splitting_coefficient_α_eV_Å": 0, "conduction_spin_splitting_meV": 0, "conduction_spin_splitting_coefficient_α_eV_Å": 0}, "ground_state": {"method": "r²SCAN+rVV10", "program": "dft", "energy_above_hull_meV_per_atom": 65, "magnetic_order": "none"}, "notes_on_the_results": {"notes": ["Without the coupling, neither edge is a threefold level that lies clear of the other bands, so no split-off energy is given."]}, "run_times": {"this_property": ["r²SCAN single point, 2 runs (12 atoms): 13 s (24 k-points) and 16 s (120 k-points) on 4 vCPUs (AMD EPYC).", "r²SCAN single point with band energies (12 atoms, 24 k-points, bands at 50 k-points): 9 s on 16 vCPUs (AMD EPYC).", "r²SCAN single point with band energies, 2 runs (12 atoms, 24 k-points): 12 s (bands at 16 k-points) and 15 s (bands at 7 k-points) on 4 vCPUs (AMD EPYC).", "r²SCAN+SOC single point with band energies (12 atoms, 24 k-points, with a search for the band edges over many further k-points): 19 s on 16 vCPUs (AMD EPYC).", "Together these used 11 vCPU-minutes."]}}